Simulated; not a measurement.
{"formula": "Mo", "space_group": "Im-3m", "property": "relaxed structure and ground state", "method": {"name": "r²SCAN+D4", "program": "dft", "in_general": "The crystal is relaxed with density functional theory in a plane-wave PAW code, using r²SCAN+D4, with spin. That is r²SCAN, a meta-GGA functional, with the D4 correction for dispersion forces. DFT starts from a learned potential's guess (PET-MAD or PET-OMat) where that lies near the starting structure, and from the starting structure too where the guess goes far. A few collinear magnetic orders are tried wherever a moment survives, and the relaxation keeps the starting symmetry unless such an order lowers it. All this is at 0 K, for perfectly ordered crystals, without zero-point energy, spin–orbit coupling or a Hubbard U. D4 adds an attraction between pairs of atoms, whose strength goes by their elements, their numbers of neighbours and their estimated charges, and a term for triples. For many elements the pairs' strength can change abruptly with the number of neighbours, which put steps of up to 40 meV per atom in the energies of their measured crystals as we scaled the cells. Such steps turned up with Be, Na, Mg, K, Ca, Cr, Mn, Fe, Co, Ni, Rb, Sr, Tc, Ru, Pd, In, Sn, Cs, Ba, Eu, Re, Os, Tl and Pb, though seldom with some of them. Smaller ones, of up to about 7 meV per atom, also turned up with some of the other elements, most often Mo and W."}, "values": {"volume_Å3_per_atom": 15.54, "density_g_per_cm3": 10.25, "formation_energy_eV_per_atom": 0.0, "band_gap_eV": 0.0, "magnetic_order": "none"}, "structure": {"cell": {"a": 3.144}, "sites": [["Mo", "2a", 0, 0, 0]], "relaxed_in": "r²SCAN+D4", "starting_structure": "a measured one from the Crystallography Open Database", "before_relaxation": {"space_group": "Im-3m", "cell": {"a": 3.146}, "sites": [["Mo", "2a", 0, 0, 0]]}}, "measured": ["Measured at an unlisted temperature: a = 3.146 Å (Bernuy-Lopez et al., Chemistry of Materials, 2007; COD 4001313). The relaxed volume is 0.2% smaller."], "notes_on_the_results": {"notes": ["Relaxed Mo: space group Im-3m, 1 atom in the primitive cell, 15.54 Å³ per atom, 10.25 g/cm³", "Neighbours: Mo has 14 Mo (8 at 2.72 and 6 at 3.14 Å).", "Formation energy: 0.000 eV per atom, from bcc Mo (space group Im-3m).", "Magnetism: no moments. No lower state came from starting with parallel spins.", "Band gap (r²SCAN+D4): none, so it is a metal. The density of states at the Fermi level, averaged over about 0.1 eV, is 0.55 per eV per atom."]}, "run_times": {"this_calculation": ["r²SCAN+D4 single point, 3 runs (1 atom): from 1 s (9×9×9 k-mesh, spin-polarised) to 2 s (15×15×15 k-mesh, spin-polarised, light settings) on 4 vCPUs (AMD EPYC), summing to 4 s.", "r²SCAN+D4 relaxation, 2 runs (1 atom): 4 s (18×18×18 k-mesh, 5 steps) and 13 s (24×24×24 k-mesh, 4 steps) on 4 vCPUs.", "r²SCAN+D4 single point with band energies (1 atom, 14×14×14 k-mesh, bands at 413 k-points): 2 s on 4 vCPUs (AMD EPYC).", "Together these used 92 vCPU-seconds."]}}